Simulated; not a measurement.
{"formula": "Co2Ni5Rh", "space_group": "Pbam", "property": "magnetic ground state among collinear orders", "method": {"name": "r²SCAN", "program": "dft", "known_error": "On metals of V to Ni other than oxides and halides in our tests, it told rightly whether a magnet has a net moment or is an antiferromagnet in 82 of 96, made strong magnets' net moments 14% too large on average, and gave moments to 13 of 22 that have no magnetic order. Its competing phases and elements may have used any of our builds. Put on one zero, their energies agreed within 0.13 meV per atom in nine of ten, but about one magnetic run in fifty ended in another state."}, "notes": ["The moments are spins alone, and a site's is that within a sphere whose radius is about 0.4 of its atom's shortest bond.", "A label such as Ni1 counts that element's sites, in the structure's order.", "Moments that are too large can reverse the polarisation's sign, as they do in iron.", "r²SCAN puts the magnetic metals Cr, Fe and Co too low in energy beside many of their compounds, so one that has been made can seem unstable, most of all where that element is among its competing phases.", "In our tests r²SCAN made most magnetic metals' net moments too large, a few by over half. A weak moment can be several times too large, and even a large one may not be real."], "caution": "Some of these results are doubtful; see the notes after them.", "structure": {"cell": {"a": 5.066, "b": 10.127, "c": 3.471}, "sites": [["Co", "4g", 0.2503, 0.128, 0], ["Ni", "2b", 0, 0, 0.5], ["Ni", "4g", 0.2379, 0.8721, 0], ["Ni", "4h", 0.0079, 0.2487, 0.5], ["Rh", "2d", 0, 0.5, 0.5]], "relaxed_in": "r²SCAN", "starting_structure": "a calculated one from the Alexandria database"}, "values": {"magnetic_order": "ferromagnetic", "kind_of_order_is_decided_in_this_method": true, "net_moment_μB_per_formula_unit": 8.6, "magnetisation_T": 1.13, "site_moments_μB": {"Co": 2.09, "Ni1": 0.86, "Ni2": 0.81, "Ni3": 0.84, "Rh": 0.86}, "spin_polarisation_at_fermi_level_percent": -68, "list_of_orders": [{"order": "parallel spins", "energy_meV_per_magnetic_atom": 0}, {"order": "spins opposed in none of the Co–Ni3 pairs at 2.45 Å, none of the Co–Ni2 pairs at 2.48 Å and half at 2.60 Å (0.8 μB on only 4/5 of the Ni and no moment on Rh)", "energy_meV_per_magnetic_atom": 78}, {"order": "spins opposed in half of the Co–Ni3 pairs at 2.45 Å, half of the Co–Ni2 pairs at 2.48 Å and none at 2.60 Å (0.3 to 0.9 μB on Ni)", "energy_meV_per_magnetic_atom": 89}]}, "ground_state": {"method": "r²SCAN", "program": "dft", "energy_above_hull_meV_per_atom": 12}, "notes_on_the_results": {"notes": ["By their coarse meshes of k-points, the list's energies can be several meV off.", "The polarisation is averaged over about 0.1 eV, and is negative since it favours the minority spin.", "This is the lowest state found from 48 collinear starts. The list's distances and energies, per Co or Ni atom, are from rougher runs with fewer k-points, on the structure relaxed from parallel spins. With the two compared states relaxed and with the full k-points, the best other state lies 75 meV per Co or Ni atom higher. The list leaves out further states, from +89 up.", "The ground state leaves out spin–orbit coupling, which is strong on Rh, and can change or remove the moments, and with them the order and any gap."]}}